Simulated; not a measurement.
{"formula": "Ag2P3", "space_group": "C2/m", "property": "point defect", "of": {"defect": "S on P's site", "site": ["P", "8j", 0.1698, 0.3814, 0.6846]}, "method": {"name": "HSE06 supercell at one k-point, with the atoms held where r²SCAN left them after a search in PBEsol, and corrected for its size", "program": "VASP 6.6.1, with our DFT code for the band gap and the permittivities, and pydefect 0.10.1 for the correction", "known_error": "Twenty donors' levels were 0.13 eV from measured ones on average, but the eight deeper than 0.1 eV were 0.3 off and the worst 1.2."}, "notes": ["Only the nearest neighbours are listed, so longer bonds may be left out."], "caution": "Some of these results are doubtful; see the notes after them.", "values": {"host_band_gap_eV": 1.02, "stable_charges": [1, -1], "further_charges_may_be_stable": true, "transition_levels": [{"charges": "+1/-1", "above_valence_band_eV": 0.92, "below_conduction_band_eV": 0.1}]}, "structure": {"cell": {"a": 5.984, "b": 14.839, "c": 4.681, "beta": 109.64}, "sites": [["Ag", "4e", 0.25, 0.25, 0], ["Ag", "4h", 0, 0.1007, 0.5], ["P", "4i", 0.32, 0, 0.0256], ["P", "8j", 0.1698, 0.3814, 0.6846]], "relaxed_in": "r²SCAN", "starting_structure": "a calculated one, made by putting other elements into a structure from the Materials Project or the Crystallography Open Database and relaxing it with the learned potential PET-OMat"}, "ground_state": {"method": "r²SCAN", "program": "our DFT code", "energy_above_hull_meV_per_atom": 14, "magnetic_order": "none"}, "notes_on_the_results": {"notes": ["Charges from +1 to −1 were calculated, in a supercell of 50 atoms whose images lie 9.8 Å apart. There, at one mean-value k-point, away from Γ, VASP relaxed 13 defect structures with PBEsol, and then, with r²SCAN, the best at each charge that the defect held. A relaxation stops, often at its first step in the second functional, once it is predicted to gain under 4 meV more in the first or 8 meV in the second, and that gain is counted. One that runs out of steps may have up to 50 meV left. The size correction (after Kumagai and Oba) uses a static permittivity of 13.4 to 17.9 by axis. Of two sites it is on the one that is lowest at a charge of +1, by 0.22 eV in PBEsol. Its other charges were started only there, and on another site its levels may differ.", "VASP then ran HSE06 on three of the defect's structures and on the perfect cell, with the atoms held. Those are the states that were stable in r²SCAN or might become so, and the hybrid hasn't tested any other charge. The valence-band top is the perfect cell's highest level, moved by r²SCAN's step from its k-point to the true top, and the gap of 1.0 eV is HSE06's by our DFT code.", "As the Fermi level rises through the gap, the defect's charge goes from +1 to −1. (+1/−1) lies 0.92 eV above the valence-band top and 0.10 eV below the conduction-band bottom. It takes more than one electron at once, but there the charge 0 lies 0.03 eV higher, so near that a negative U isn't shown.", "Counting from the valence-band top, the study from r²SCAN's energies, in the same gap, has (+1/0) at 0.90 eV; (0/−1) at 0.93 eV.", "At a charge of +1, it has 2 P at 2.18 Å and 2 Ag at 2.46 to 2.54 Å, where P had 2 P at 2.18 to 2.21 Å and 2 Ag at 2.39 to 2.42 Å. At a charge of −1, it has 1 P at 2.13 Å and 2 Ag at 2.40 to 2.46 Å, where P had 2 P at 2.18 to 2.21 Å and 2 Ag at 2.39 to 2.42 Å (of which 1 P is now 2.72 Å away), and lies 0.4 Å off the site.", "The level (+1/−1) lies so near the conduction-band bottom that the charge −1 may not be stable.", "The remaining notes are on the crystal's structure and ground state.", "At its size, the gap in r²SCAN is typically 20 to 40% too narrow, by our tests, and can be under half the real one."]}, "run_times": {"this_property": ["Our DFT code, r²SCAN single point (10 atoms, 48 k-points): 8 s on 4 vCPUs (Intel Xeon Platinum 8488C).", "Our DFT code, HSE06 single point with band energies (10 atoms, 81 k-points, bands at 8 k-points): 2.7 min on 16 vCPUs (Intel Xeon).", "Our DFT code, r²SCAN single point with band energies (10 atoms, 108 k-points, bands at 4 k-points): 3 s on one H100 GPU.", "Our DFT code, r²SCAN DFPT Γ-point phonons, permittivity and Born charges with their ground state (10 atoms, 135 k-points, further k-points of its own for the field's response): 67 s on 16 vCPUs (AMD EPYC).", "pydefect, finite-size charge corrections, 13 runs: 2 to 3 s each on 4 vCPUs (AMD EPYC), summing to 32 s.", "Its runs, timed or not, include those on the perfect crystal, and the semilocal search for the defect's structures."]}}